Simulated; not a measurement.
{"formula": "C8H6Br3NO", "space_group": "Pca2_1", "property": "Bader charges", "method": {"name": "r²SCAN+rVV10, with Bader's analysis of the density", "program": "our DFT code", "known_error": "In our tests on over 100 crystals, our DFT code's and VASP's mean charges of an element differed by 0.01 e in the median, and by about 0.3 e at most, in perchlorates, where our DFT code's match a calculation with all the electrons."}, "notes": ["Sites are numbered by element in the order of the structure's list, and are given only where an element's atoms differ by 0.05 e or more.", "A Bader charge is not an oxidation state: in a salt it's usually smaller, and in an alloy it also counts how the atoms share the space.", "Our own script averages the atoms' charges, and gives any maximum of the density on a bond between two like atoms of a non-metal or metalloid to those atoms.", "The remaining notes are on the crystal's structure and ground state.", "In a crystal of molecules, the gap in r²SCAN+rVV10 was typically 35 to 45% narrower than by G₀W₀ in our tests."], "values": {"mean_charges_e": {"C": 0.22, "H": 0.14, "O": -1.23, "N": -1.34, "Br": -0.02}, "charges_of_unlike_sites_e": {"C1": -0.04, "C2": -0.02, "C3": 0.0, "C4": -0.03, "C5": 1.62, "C6": -0.04, "C7": -0.04, "C8": 0.36, "H1": 0.06, "H2": 0.07, "H3": 0.08, "H4": 0.05, "H5": 0.51, "H6": 0.06}, "mean_basin_volumes_Å3": {"C": 10.2, "H": 6.1, "O": 16.9, "N": 14.1, "Br": 34.7}}, "structure": {"cell": {"a": 10.094, "b": 9.069, "c": 11.522}, "sites": [["C", "4a", 0.1318, 0.0954, 0], ["C", "4a", 0.1468, 0.2764, 0.4897], ["C", "4a", 0.1407, 0.2159, 0.074], ["C", "4a", 0.1571, 0.1563, 0.4157], ["C", "4a", 0.165, 0.5209, 0.17], ["C", "4a", 0.2041, 0.6567, 0.2443], ["C", "4a", 0.2317, 0.0656, 0.92], ["C", "4a", 0.2486, 0.3071, 0.5678], ["H", "4a", 0.0463, 0.0234, 0.0058], ["H", "4a", 0.0614, 0.3486, 0.4879], ["H", "4a", 0.0626, 0.239, 0.1354], ["H", "4a", 0.0784, 0.1338, 0.354], ["H", "4a", 0.1398, 0.4603, 0.6612], ["H", "4a", 0.2232, 0.9723, 0.8617], ["O", "4a", 0.0501, 0.5061, 0.1384], ["N", "4a", 0.2346, 0.4311, 0.641], ["Br", "4a", 0.0506, 0.7326, 0.3258], ["Br", "4a", 0.1586, 0.6109, 0.8574], ["Br", "4a", 0.2327, 0.8066, 0.6349]], "relaxed_in": "r²SCAN+rVV10", "starting_structure": "a measured one from the Crystallography Open Database"}, "ground_state": {"method": "r²SCAN+rVV10", "program": "our DFT code", "energy_above_hull_meV_per_atom": 301, "magnetic_order": "none"}, "notes_on_the_results": {"notes": ["The basins leave out 4% of the cell, where the density is under 0.001 electrons per bohr³."]}, "run_times": {"this_property": ["Our DFT code, r²SCAN+rVV10 single point with Bader charges (76 atoms, 54 k-points): 73 s on 16 vCPUs (Intel Xeon)."]}}